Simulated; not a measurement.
{"formula": "SrIrP", "space_group": "P2_13", "property": "Seebeck coefficient against doping and temperature", "of": {"carriers": "electrons"}, "method": {"name": "Boltzmann equation at a constant relaxation time, on r²SCAN's bands with spin–orbit coupling", "program": "The DFT code and BoltzTraP2 26.3.1", "known_error": "In our tests on six undoped semimetals at 300 K, it had the wrong sign in four, and missed the measured coefficients by 9 to 177 μV/K. In later tests with the DFT code on ScAs and WSi₂, whose bands overlap by over 1 eV, it had the right signs, and missed their small coefficients by up to 7 μV/K. Our only test on a doped crystal whose bands overlap by over 0.1 eV in r²SCAN was Cu₃SbSe₄, which is really a semiconductor, and there it missed measured coefficients by up to 340 μV/K."}, "notes": ["Each mass is that of one parabolic band with as many electrons and the same conductivity or Seebeck coefficient. Those are of the electrons alone, and count the undoped crystal's own among them.", "While one sign of carrier conducts, the coefficient depends on how the relaxation time changes with energy, and not on its length. The second set of values has scattering in proportion to the density of states, which in doped crystals missed measurements by more, nearly always falling short, and sometimes had the wrong sign. Among undoped semimetals it had the measured sign in CoSi, NbP, NbAs, TaAs and ScAs, but on r²SCAN's bands not in Fe₂VAl.", "Doping only moves the Fermi level in the static crystal's bands, which is crude at 10²¹ per cm³. Phonon drag and polarons are left out, and whether the crystal can be so doped or so heated isn't calculated."], "caution": "Some of these results are doubtful; see the notes after them.", "structure": {"cell": {"a": 6.341}, "sites": [["Sr", "4a", 0.1211, 0.1211, 0.1211], ["Ir", "4a", 0.4082, 0.4082, 0.4082], ["P", "4a", 0.84, 0.84, 0.84]], "relaxed_in": "r²SCAN", "starting_structure": "a calculated one from the Materials Project"}, "values": {"net_doping_per_cm3": [1e+18, 1e+19, 1e+20, 1e+21], "seebeck_coefficient_microvolt_per_K": {"300 K": [3, 3, 3, 3], "600 K": [6, 6, 6, 5], "900 K": [9, 9, 9, 7]}, "seebeck_coefficient_with_scattering_by_density_of_states_microvolt_per_K": {"300 K": [-9, -9, -9, -6], "600 K": [-17, -17, -16, -12], "900 K": [-21, -21, -21, -17]}, "conductivity_over_relaxation_time_1e18_per_ohm_m_s": {"300 K": [120, 120, 120, 110], "600 K": [120, 120, 120, 110], "900 K": [120, 120, 120, 120]}, "undoped_seebeck_coefficient_microvolt_per_K": {"300 K": 3, "600 K": 6, "900 K": 9}, "undoped_seebeck_coefficient_with_scattering_by_density_of_states_microvolt_per_K": {"300 K": -9, "600 K": -17, "900 K": -21}, "undoped_conductivity_over_relaxation_time_1e18_per_ohm_m_s": {"300 K": 120, "600 K": 120, "900 K": 120}, "undoped_carriers_of_each_sign_per_cm3": {"300 K": 1.3e+21, "600 K": 1.3e+21, "900 K": 1.3e+21}, "fermi_level_above_the_conduction_band_bottom_eV": {"300 K": [0.27, 0.27, 0.28, 0.38], "600 K": [0.28, 0.28, 0.29, 0.38], "900 K": [0.28, 0.29, 0.29, 0.39]}, "conductivity_mass_in_electron_masses": {"300 K": [0.75, 0.75, 0.75, 0.75], "600 K": [0.75, 0.75, 0.75, 0.76], "900 K": [0.76, 0.76, 0.76, 0.78]}, "seebeck_mass_in_electron_masses": {"300 K": [1.1, 1.1, 1.0, 0.88], "600 K": [1.1, 1.0, 1.0, 0.88], "900 K": [1.0, 1.0, 0.99, 0.86]}, "overlap_of_these_bands_eV": 0.86}, "ground_state": {"method": "r²SCAN", "program": "dft", "energy_above_hull_meV_per_atom": 0, "magnetic_order": "none"}, "notes_on_the_results": {"notes": ["The undoped crystal's own electrons and holes change the coefficient by 10 μV/K or more up to 10²¹ per cm³ at 300 K, up to 10²¹ at 600 K and up to 10²¹ at 900 K, and the second set's often at heavier doping and lower temperature too. Those values, of which some even have their sign reversed, hang on the overlap, and on giving electrons and holes the same relaxation time. r²SCAN can close a real gap. HSE06 gives these bands no gap.", "The bands have an overlap of 0.86 eV, against an overlap of 0.73 eV without spin–orbit coupling. A narrow gap or an overlap can change much with the method, and these results with it.", "Within 0.3 eV of their bottom, the conduction bands have minima at a point near k = (0.18, 0, 0.15) (12 valleys, with one spin) and at a point near k = (0.2, 0.17, 0) (12 valleys, with one spin, 0.10 eV higher). Here k is in the reciprocal axes of the conventional cell. Valleys with a barrier of under 15 meV between them count as one. Where the coupling parts the spins, a valley that is named for a point may lie beside it.", "BoltzTraP2 interpolated the bands from 629 k-points that symmetry leaves distinct, and misses further points in and around the overlap by about 5 meV.", "If the real crystal has a gap, even HSE06 may leave it too narrow or closed, since the structure was relaxed without one, which can move the bonds that set it.", "The undoped values hang on the overlap, and the coefficient above all on the assumption that electrons and holes have the same relaxation time. At 300, 600 and 900 K the two sets disagree even in its sign, so the bands alone don't settle it.", "No doping that was calculated gives the coefficient the carriers' own sign, so they have no power factor."]}, "run_times": {"this_property": ["r²SCAN+SOC single point with band energies, 4 runs (12 atoms, 250 k-points): from 49 s (bands at 22 k-points) to 2.1 min (bands at 258 k-points) on 16 vCPUs (AMD EPYC), summing to 6.2 min.", "BoltzTraP2, band interpolation and Boltzmann transport (12 atoms, 22 bands, 629 irreducible k-points): 19 s on 4 vCPUs (Intel Xeon).", "BoltzTraP2, band interpolation and search for valleys (12 atoms, 22 bands, 629 irreducible k-points): 13 s on 4 vCPUs (Intel Xeon).", "Together these used 1.7 vCPU-hours."]}}